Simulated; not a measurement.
{"formula": "In3AlSb4", "space_group": "P-43m", "property": "lattice thermal conductivity", "of": {"temperature_K": 600}, "method": {"name": "the phonons' Boltzmann equation with three-phonon, four-phonon and isotope scattering, and wave-like tunnelling between branches, on forces from r²SCAN+rVV10", "program": "The DFT code, phono3py 4.13 and FourPhonon 1.3, with our own scripts for the force constants", "known_error": "In our test of r²SCAN near 300 K on 44 crystals that are bonded in three dimensions, it lay typically 13% above single crystals' measured values and 50% above polycrystals', and one in ten was off by a factor of 2."}, "notes": ["The conductivity is the ordered model's. Scattering by disorder is left out, so the disordered alloy's may be several times lower, above all where it mixes unlike masses.", "The conductivity is a mean over directions, for the perfect lattice as it is at 0 K, whether or not that survives to this temperature.", "The force constants were fitted to the forces in 78 randomly displaced supercells, with Born charges found by perturbation theory with r²SCAN.", "The strongest bonds set the cubic forces' share, which says little of a loosely held atom.", "The carriers' medians are weighted by the heat that each mode carries, and that of the free path needn't be the product of the other two. These medians follow whichever modes still carry the heat, so more scattering can raise them.", "Branches are counted from the lowest at each wavevector.", "The phonons' mesh has 1,331 wavevectors, and a listed mode's share of the heat is that of all its equivalent wavevectors together. The modes nearest Γ also stand for the longer waves that the mesh misses, so their shares, and those of the lowest frequencies, depend on the mesh. The four-phonon rates are sampled at random, so the lifetime and share of a mode that is scattered mostly that way can be far off.", "Tunnelling between branches is in the conductivity, and is left out of the shares of the heat and of the medians. Tunnelling isn't calculated again for any figure in grains, with one isotope or without four-phonon scattering.", "The grains' walls are taken to scatter every phonon.", "Wavevectors q are in the reciprocal axes of the conventional cell.", "The values leave out spin–orbit coupling.", "The remaining notes are on the crystal's structure and ground state.", "Without spin–orbit coupling, a narrow gap in r²SCAN+rVV10 of a compound of Sb, Te, Hg or Tl can be too wide as well as too narrow.", "With spin–orbit coupling a gap in r²SCAN+rVV10 is usually too narrow, so it needn't be nearer the real one than the gap without."], "structure": {"cell": {"a": 6.427}, "sites": [["In", "3c", 0, 0.5, 0.5], ["Al", "1a", 0, 0, 0], ["Sb", "4e", 0.2415, 0.2415, 0.2415]], "relaxed_in": "r²SCAN+rVV10", "starting_structure": "an ordered model of a disordered alloy, made by putting other elements into a structure from the Materials Project or the Crystallography Open Database and relaxing it with the learned potential PET-OMat"}, "values": {"conductivity_W_per_m_K": 5.0, "isotopically_pure_conductivity_W_per_m_K": 5.0, "conductivity_in_100_nm_grains_W_per_m_K": 2.6, "lattice_thermal_diffusivity_mm2_per_s": 4.1, "isochoric_heat_capacity_MJ_per_m3_K": 1.23, "heat_carriers": {"median_free_path_nm": 97, "median_speed_km_per_s": 1.9, "median_lifetime_ps": 55, "percent_of_heat_capacity_that_carries_half_the_heat": 1.2}, "frequency_below_which_heat_is_carried_cm-1": {"50%": 31, "90%": 67}, "percent_of_heat_by_frequency_cm-1": {"0 to 20": 28, "20 to 30": 21, "30 to 40": 22, "40 to 50": 10, "50 to 60": 7, "60 to 70": 4, "70 to 80": 1, "80 to 90": 2, "90 to 100": 1, "over 100": 5}, "percent_of_heat_by_branch": {"1": 27, "2": 30, "3": 19, "4": 2, "5": 2, "6": 4, "7 to 24": 16}, "modes_that_carry_the_most_heat": [{"branch": 3, "at": "q = (1/11, 0, 0)", "equivalent_wavevectors": 6, "frequency_cm-1": 17, "speed_km_per_s": 3.6, "lifetime_ps": 200, "percent_of_heat": 6.8}, {"branch": 3, "at": "q = (1/11, 1/11, 0)", "equivalent_wavevectors": 12, "frequency_cm-1": 26, "speed_km_per_s": 3.8, "lifetime_ps": 82, "percent_of_heat": 5.2}, {"branch": 2, "at": "q = (1/11, 1/11, 0)", "equivalent_wavevectors": 12, "frequency_cm-1": 16, "speed_km_per_s": 2.3, "lifetime_ps": 180, "percent_of_heat": 4.5}, {"branch": 1, "at": "q = (1/11, 0, 0)", "equivalent_wavevectors": 6, "frequency_cm-1": 11, "speed_km_per_s": 2.3, "lifetime_ps": 280, "percent_of_heat": 3.7}, {"branch": 2, "at": "q = (1/11, 0, 0)", "equivalent_wavevectors": 6, "frequency_cm-1": 11, "speed_km_per_s": 2.3, "lifetime_ps": 280, "percent_of_heat": 3.7}, {"branch": 1, "at": "q = (2/11, 1/11, 0)", "equivalent_wavevectors": 24, "frequency_cm-1": 19, "speed_km_per_s": 2.0, "lifetime_ps": 100, "percent_of_heat": 3.1}, {"branch": 1, "at": "q = (1/11, 1/11, 0)", "equivalent_wavevectors": 12, "frequency_cm-1": 11, "speed_km_per_s": 1.6, "lifetime_ps": 240, "percent_of_heat": 2.9}, {"branch": 2, "at": "q = (3/11, 2/11, 1/11)", "equivalent_wavevectors": 48, "frequency_cm-1": 34, "speed_km_per_s": 1.9, "lifetime_ps": 50, "percent_of_heat": 2.4}], "heat_capacity_weighted_anharmonic_linewidth_percent_of_frequency": 1.9, "cubic_forces_at_classical_thermal_displacements_percent_of_harmonic": 26, "four_phonon_percent_of_heat_carrying_phonons_scattering": 31, "tunnelling_percent_of_conductivity": 2}, "ground_state": {"method": "r²SCAN+rVV10", "program": "dft", "energy_above_hull_meV_per_atom": 6, "magnetic_order": "none"}, "notes_on_the_results": {"notes": ["The conductivity would be 57% higher without four-phonon scattering, and 1% lower in the relaxation-time approximation.", "Our own correction for the longest sound waves, which phono3py's mesh samples poorly, gives 12% of the conductivity.", "A separate calculation of its harmonic spectrum, by frozen waves, found no imaginary mode at its own wavevectors.", "The remaining notes are on the crystal's structure and ground state.", "Another structure of this formula, one built by analogy with a form of In₃GaSb₄, in space group I-42m, lies 5 meV per atom below the crystal."]}, "run_times": {"this_property": ["Drawing of randomly displaced supercells: 1 s on 4 vCPUs (Intel Xeon).", "r²SCAN+rVV10 single point, 58 runs: from 6 s (24 atoms, 12 k-points) to 36 s (24 atoms, 18 k-points) on 16 vCPUs, summing to 12 min.", "r²SCAN+rVV10 single point, 24 runs: from 16 s to 43 s (both of those: 24 atoms, 2×2×2 k-mesh) on 4 vCPUs, summing to 12 min.", "r²SCAN DFPT permittivity and Born charges with their ground state (8 atoms, 128 k-points, 128-point k-mesh for the density and further k-points of its own for the field's response): 32 s on 16 vCPUs (AMD EPYC).", "phono3py and FourPhonon, phonon Boltzmann transport with three-phonon scattering and randomly sampled four-phonon processes, after a fit of force constants to given forces (8 atoms, 1,331 three-phonon q-points): 77 s on 16 vCPUs (AMD EPYC).", "Together these used 4.5 vCPU-hours."]}}